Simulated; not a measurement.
{"formula": "BaZnO2", "space_group": "R-3m", "property": "refractive index and optical absorption", "method": {"name": "r²SCAN by independent particles, moved to HSE06's gap, without excitons, local fields, phonons or spin–orbit coupling", "program": "dft", "known_error": "In our tests on 54 crystals with direct gaps over 1.2 eV, it missed the refractive index measured below the gap by 3% on average, while Abbe numbers were about a quarter too high, and absorption near the edge was often only half the measured."}, "notes": ["The onsets share the error of HSE06's gap. In our tests on 31 oxides and halides of Zn, Cd, Ga, In, Ge, Sn or Sb, HSE06's gap was nearly always narrower than the measured one, by 0.55 eV on average.", "Coordinates of k are in the reciprocal axes of the conventional cell.", "The remaining notes are on the crystal's structure and ground state.", "The gap in r²SCAN is typically 20 to 30% too narrow, by our tests."], "caution": "The crystal's structure or ground state is in some doubt; see the notes after the results.", "values": {"refractive_index_at_long_wavelengths": 1.76, "electronic_permittivity": 3.09, "refractive_index_at_589_nm": 1.8, "refractive_index_at_589_nm_by_polarisation": {"across c": 1.74, "along c": 1.9}, "birefringence_at_long_wavelengths": 0.141, "birefringence_at_589_nm": 0.156, "abbe_number": 27, "onset_of_direct_absorption_at_1_per_μm_eV": 4.59, "onset_above_band_gap_eV": 0.71, "onset_of_direct_absorption_at_10_per_μm_eV": 4.94, "direct_absorption_at_589_nm_per_μm": 0, "efficiency_of_an_ideal_solar_cell_0.5_μm_thick_by_direct_absorption_percent": 0.0}, "structure": {"cell": {"a": 4.107, "c": 18.247}, "sites": [["Ba", "3a", 0, 0, 0], ["Zn", "3b", 0, 0, 0.5], ["O", "6c", 0, 0, 0.4045]], "relaxed_in": "r²SCAN", "starting_structure": "a calculated one from the Alexandria database"}, "ground_state": {"method": "r²SCAN", "program": "dft", "energy_above_hull_meV_per_atom": 155, "magnetic_order": "none"}, "notes_on_the_results": {"notes": ["Every transition is moved up by 1.05 eV, which makes the least direct gap 4.59 eV, as in HSE06. The band gap in HSE06 is 3.88 eV, and without phonons nothing is absorbed between the two.", "The transition across r²SCAN's least direct gap, at a point near k = (0.03, 0, 0.48), is weak: its Kane energy 2|p|²/m is 0.68 eV, as a mean over polarisations (1.0 across c and 0.00 along c). The first transition at that point whose mean Kane energy is 1 eV or more lies 1.40 eV higher.", "Some polarisation reaches 1 per μm at 4.59 eV, and at 4.78 eV all of them do, a spread of 0.19 eV. By axis, it is first reached at 4.59 eV across c and 4.78 eV along c.", "Up to 12 eV, the mean ε₂, smoothed by 0.1 eV, has 5 peaks, of which the lowest in energy and the most prominent are 2.5 at 6.0 eV, 4.9 at 7.5 eV, 3.3 at 9.1 eV and 2.8 at 10.7 eV.", "The remaining notes are on the crystal's structure and ground state.", "The crystal lies 155 meV per atom above another structure of this formula, a measured one (COD 1540010) in space group P3_121."]}, "run_times": {"this_property": ["HSE06 single point with band energies (4 atoms, 108 k-points, bands at 4 k-points): 9 s on 16 vCPUs (AMD EPYC).", "r²SCAN single point with independent-particle optics (4 atoms, 196 k-points, 40 bands, k·p interpolation between the k-points): 18 s on 4 vCPUs (AMD EPYC).", "r²SCAN single point with independent-particle optics (4 atoms, 196 k-points, 1 k-point for the optics, 15 empty bands): 5 s on 4 vCPUs (AMD EPYC).", "Together these used 3.9 vCPU-minutes."]}}